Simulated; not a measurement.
{"formula": "Li2Ta3N5", "space_group": "C2/m", "property": "optical response and colour of a metal", "method": {"name": "r²SCAN", "program": "dft", "known_error": "In our tests on 21 metals, its reflectance near 633 nm missed the measured one by 4 percentage points in the median, but by 19 to 28 in copper, TiN and AuAl₂, and in an earlier test by 38 in VN."}, "notes": ["The spectrum is that of independent particles, without local fields or spin–orbit coupling. The free electrons' damping isn't calculated, but taken as 0.1 eV. The transitions between bands are smeared by 0.1 eV, and their lifetimes, which would smooth peaks and dips, are left out.", "A reflectance is a flat surface's at normal incidence, and the colour is that of its mirror reflection in daylight. They and ε are means over polarisations. The film is free-standing and has that mean ε, and the sunlight is AM1.5G. The sphere is far smaller than the wavelength, and a value for a range is a mean over photon energy. The dip is the lowest clear local minimum from 390 to 750 nm, and its place is only rough.", "The lowest plasmon is taken as the first energy at which ε₁ rises through zero with an ε₂ under 2, or under 5 if that zero is sharp. The strongest peak of energy loss can lie far higher."], "values": {"unscreened_plasma_energy_of_free_electrons_eV": 3.73, "least_unscreened_plasma_energy_over_polarisations_eV": 2.58, "polarisation_of_plasmon_and_onset": "in the direction in which the crystal conducts best", "lowest_plasmon_eV": 1.76, "interband_onset_eV": null, "width_of_clear_window_above_plasmon_eV": 0.0, "reflectance_percent": {"450 nm": 24, "550 nm": 29, "633 nm": 38, "650 nm": 38}, "permittivity_at_633_nm": {"ε1": 2.0, "ε2": 5.0}, "dip_in_reflectance": {"wavelength_nm": 460, "reflectance_percent": 23}, "interband_ε2": {"0.5 eV": 64, "0.75 eV": 31, "1 eV": 14, "1.25 eV": 7.6, "1.5 eV": 4.9, "2 eV": 4.8, "3 eV": 4.8, "5 eV": 6.4}, "colour_CIELAB": {"L*": 62, "a*": 8, "b*": 10, "C*": 13}, "sunlight_absorbed_by_an_opaque_piece_percent": 52, "daylight_through_a_10_nm_film_percent": 60, "width_of_hyperbolic_range_eV": 0.43, "absorption_of_a_small_sphere_in_water_um2_per_um3": {"400 to 700 nm": 18, "700 to 1350 nm": 13}, "mean_interband_ε2_from_800_to_2500_nm": 20}, "structure": {"cell": {"a": 9.818, "b": 4.194, "c": 9.634, "beta": 91.06}, "sites": [["Li", "4i", 0.0429, 0, 0.3465], ["Li", "4i", 0.1481, 0, 0.0474], ["Ta", "4i", 0.263, 0, 0.755], ["Ta", "4i", 0.358, 0, 0.4528], ["Ta", "4i", 0.4451, 0, 0.144], ["N", "4i", 0.0693, 0, 0.8439], ["N", "4i", 0.1546, 0, 0.5492], ["N", "4i", 0.2501, 0, 0.2492], ["N", "4i", 0.3622, 0, 0.9461], ["N", "4i", 0.4539, 0, 0.6541]], "relaxed_in": "r²SCAN", "starting_structure": "a calculated one from the Materials Project"}, "ground_state": {"method": "r²SCAN", "program": "dft", "energy_above_hull_meV_per_atom": 20, "magnetic_order": "none"}, "notes_on_the_results": {"notes": ["The free electrons' plasma energy is 3.73 eV (5.0 along b, 3.2 at 31° from c and 2.6 at 30° from a). The plasmon is given for light polarised in the direction in which the crystal conducts best. With the transitions between bands, the lowest plasmon lies at 1.76 eV, where that polarisation's ε₁ rises through zero and ε₂, with the free electrons' part, is 2.0.", "Up to 8 eV, the mean ε₂ of the transitions between bands has a local peak of 7.5 at 3.8 eV. For light polarised in the direction in which the crystal conducts best, the ε₂ of the transitions between bands is already over 1 at 0.3 eV, the lowest energy that is looked at, so no onset is given. It is over 1 at the plasmon, so no clear window, in which it would stay under 1, opens there.", "At 633 nm, by axis, ε is −4.9 + 3.0i along c, 2.4 + 1.6i along b and 8.6 + 10i along a. Depending on the polarisation, the reflectance runs from 9 to 67%, a contrast of 58 points.", "Between 0.5 and 5 eV, a small sphere of it in water absorbs with its most prominent peak at 2.07 eV, where its cross-section for each volume is 34 μm² per μm³ and ε is −3.1 + 2.5i for the polarisation that absorbs most. The sphere's plasmon needs ε₁ near −3.5 and a small ε₂.", "From 1.37 eV to 1.80 eV the crystal is hyperbolic: ε₁ is negative for one polarisation and positive for another, and in both larger in size than ε₂. The loss matters least at 1.52 eV, where ε is −14 + 6.8i at 3° from c and 8.5 + 6.2i nearly perpendicular to the bc plane. Its lower end is set by the positive ε₁, and just beyond it ε is 5.6 + 5.8i nearly perpendicular to the bc plane. Its upper end is set by the positive ε₁, and just beyond it ε is 9.4 + 9.5i along a. The next widest such range is from 1.90 to 2.12 eV."]}, "run_times": {"this_property": ["r²SCAN single point with independent-particle optics (20 atoms, 384 k-points, 98 empty bands): 40 min on 16 vCPUs (AMD EPYC)."]}}